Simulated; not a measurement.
{"formula": "GeO2", "space_group": "Pbcn", "property": "point defect", "of": {"defect": "Cl on O's site"}, "method": {"name": "HSE06 supercell at one k-point, with the atoms held where r²SCAN left them after a search in PBEsol, and corrected for its size", "program": "VASP 6.6.1, with our DFT code for the band gap and the permittivities, and pydefect 0.10.1 for the correction", "known_error": "Twenty donors' levels were 0.13 eV from measured ones on average, but the eight deeper than 0.1 eV were 0.3 off and the worst 1.2."}, "notes": ["Charges from +1 to −1 were calculated, in a supercell of 96 atoms whose images lie 10.1 Å apart. There, at one mean-value k-point, away from Γ, VASP relaxed eight defect structures with PBEsol, and then, with r²SCAN, the best at each charge that the defect held. A relaxation stops, often at its first step in the second functional, once it is predicted to gain under 4 meV more in the first or 8 meV in the second, and that gain is counted. One that runs out of steps may have up to 50 meV left. The size correction (after Kumagai and Oba) uses a static permittivity of 12.0 to 13.7 by axis.", "Only the nearest neighbours are listed, so longer bonds may be left out.", "The remaining notes are on the crystal's structure and ground state.", "The gap in r²SCAN is typically 20 to 30% too narrow, by our tests."], "caution": "Some of these results are doubtful; see the notes after them.", "values": {"host_band_gap_eV": 3.98, "stable_charges": [1, 0], "transition_levels": [{"charges": "+1/0", "above_valence_band_eV": 3.96, "below_conduction_band_eV": 0.02, "kind": "shallow donor"}]}, "structure": {"cell": {"a": 4.31, "b": 5.326, "c": 4.771}, "sites": [["Ge", "4c", 0, 0.1578, 0.25], ["O", "8d", 0.2319, 0.1133, 0.5794]], "relaxed_in": "r²SCAN", "starting_structure": "a calculated one from the Materials Project"}, "ground_state": {"method": "r²SCAN", "program": "our DFT code", "energy_above_hull_meV_per_atom": 36, "magnetic_order": "none"}, "notes_on_the_results": {"notes": ["VASP then ran HSE06 on two of the defect's structures and on the perfect cell, with the atoms held. Those are the states that were stable in r²SCAN or might become so, and the hybrid hasn't tested any other charge. The valence-band top is the perfect cell's highest level, moved by r²SCAN's step from its k-point to the true top, and the gap of 4.0 eV is HSE06's by our DFT code.", "As the Fermi level rises through the gap, the defect's charge goes from +1 to 0. (+1/0) is shallow: no deeper state of its electron was found, and a hydrogen-like model with a calculated band mass of 0.25 free-electron masses binds it by roughly 0.02 eV. No negative state was found to be stable in the gap.", "Counting from the valence-band top, the study from r²SCAN's energies, in the same gap, has (+1/0) shallow, about 0.02 eV from the conduction-band bottom by a hydrogen-like model.", "At a charge of +1, it has 3 Ge at 2.16 to 2.23 Å and 2 O at 2.56 to 2.62 Å, where O had 3 Ge at 1.87 to 1.94 Å and 2 O at 2.46 to 2.71 Å.", "In HSE06 some of the charge is in a band at a charge of 0, so that state is left out.", "At a charge of −1 the extra electrons spread widely from each of the search's usual starting structures that settled in PBEsol, whose conduction band lies too low. So four distorted starting structures were relaxed again at a k-point where that band lies 1.22 eV higher. None gave a settled structure with those electrons localised in the gap. A DX centre isn't ruled out.", "These further numbers aren't settled. A state at a charge of 0 isn't counted, since some of the charge is in a band. If it is counted, then by HSE06's own states, at +1 and 0, (+1/0) lies 0.50 eV inside the conduction band. The energy of so spread an electron depends on the cell. At its one k-point, the perfect crystal's lowest empty level lies 0.77 eV above the conduction-band bottom, and the electron gains up to 0.15 eV by exchange with itself.", "A shallow level's depth isn't the hybrid's own, since the model takes its mass and permittivity from the study in r²SCAN. HSE06 often makes so wide a gap too narrow, by a few tenths of an eV or, in the widest, by over 2 eV, so levels may lie further from one edge or both than is given, and one just inside the true gap may be missed.", "The remaining notes are on the crystal's structure and ground state.", "The crystal lies 36 meV per atom above another structure of this formula, one from the Materials Project in space group P4_2/mnm."]}, "run_times": {"this_property": ["Our DFT code, r²SCAN single point (12 atoms, 96 k-points): 5 s on 4 vCPUs (AMD EPYC).", "Our DFT code, HSE06 single point (12 atoms, 108 k-points): 21 s on 16 vCPUs (AMD EPYC).", "Our DFT code, r²SCAN single point with band energies (12 atoms, 216 k-points, bands at 4 k-points): 8 s on 4 vCPUs (AMD EPYC).", "Our DFT code, r²SCAN DFPT Γ-point phonons, permittivity and Born charges with their ground state (12 atoms, 150 k-points, further k-points of its own for the field's response): 25 s on 16 vCPUs (AMD EPYC).", "pydefect, finite-size charge corrections, 10 runs: 2 to 3 s each on 4 vCPUs, summing to 26 s.", "Its runs, timed or not, include those on the perfect crystal, and the semilocal search for the defect's structures."]}}